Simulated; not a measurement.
{"formula": "NaVIO6", "space_group": "P312", "property": "relaxed structure and formation energy", "method": {"name": "r²SCAN", "program": "dft", "known_error": "On oxides and halides in our tests, it missed measured formation enthalpies by 0.07 eV per atom and volumes by 1% on average. Its competing phases and elements may have used any of our builds. Put on one zero, their energies agreed within 0.13 meV per atom in nine of ten, but about one magnetic run in fifty ended in another state."}, "notes": ["A learned potential took the relaxation's first steps, and DFT finished it. No distortion of lower symmetry was looked for, except any that an order of spins or orbitals brings, so the crystal may be unstable against one.", "The values with spin–orbit coupling rest on a further run, with no atom moved and the spins started along c. All the others leave it out.", "The hull is built from a list of measured and predicted phases of these elements, in the same method. Most of those were relaxed by a learned potential and then loosely by DFT, which in a few left the potential's cell as it was.", "In our tests the cohesive energies of 22 transition metals missed by 0.4 eV per atom on average, and a compound carries its elements' errors in proportion.", "The formation energy is relative to bcc Na, bcc V, solid I₂ and O₂ molecules.", "Our list of phases has no other structure of this formula, so none was compared.", "Its gap is called direct or indirect in the zone of the magnetic cell, which is twice as large as the crystal's primitive cell and folds its bands.", "r²SCAN can choose the wrong magnetic order, or give one to a crystal that really has none."], "caution": "Some of these results are doubtful; see the notes after them.", "structure": {"cell": {"a": 5.103, "c": 5.118}, "sites": [["Na", "1a", 0, 0, 0], ["V", "1d", "1/3", "2/3", 0.5], ["I", "1f", "2/3", "1/3", 0.5], ["O", "6l", 0.388, 0.0045, 0.7087]], "relaxed_in": "r²SCAN", "before_relaxation": {"source": "a calculated one from the Alexandria database", "space_group": "P312", "cell": {"a": 5.181, "c": 5.257}, "sites": [["Na", "1a", 0, 0, 0], ["V", "1d", "1/3", "2/3", 0.5], ["I", "1f", "2/3", "1/3", 0.5], ["O", "6l", 0.3889, 0.0073, 0.7062]]}}, "values": {"formation_energy_eV_per_atom": -1.403, "energy_above_hull_meV_per_atom": 98, "cohesive_energy_eV_per_atom": 4.07, "band_gap_eV": 0.77, "gap_is_direct": false, "least_direct_gap_eV": 0.87, "density_g_per_cm3": 4.27, "volume_Å3_per_atom": 12.82, "magnetic_order": "antiferromagnetic", "kind_of_order_is_decided_in_this_method": true, "net_moment_μB_per_formula_unit": 0.0, "formation_energy_with_spin_orbit_eV_per_atom": -1.393, "band_gap_with_spin_orbit_eV": 0.78, "dimensions_of_bonding": 3, "is_polar": false, "nearest_neighbours_Å": {"I–O": 1.9, "V–O": 1.93, "Na–O": 2.47}, "neighbours": {"Na": "6 O at 2.47 Å [NaO₆ octahedron]", "V": "6 O at 1.93 Å [VO₆ octahedron, angles 78 to 99°]", "I": "6 O at 1.90 Å [IO₆ octahedron, angles 80 to 99°]", "O": "1 I at 1.90 Å, 1 V at 1.93 Å (I–O–V 101°) and 1 Na at 2.47 Å"}, "shortest_distances_of_other_pairs_Å": {"Na–V": 3.9}, "lowest_mixture_of_other_formulas": [{"formula": "NaV3O8", "space_group": "P2_1/m", "share_of_atoms": 0.444, "formation_energy_eV_per_atom": -2.503, "structure_is_from": "the Materials Project"}, {"formula": "NaIO3", "space_group": "Pnma", "share_of_atoms": 0.278, "formation_energy_eV_per_atom": -0.956, "structure_is_from": "the Materials Project"}, {"formula": "NaI3O8", "space_group": "P-4", "share_of_atoms": 0.222, "formation_energy_eV_per_atom": -0.543, "structure_is_from": "the Materials Project"}, {"formula": "O2", "space_group": "C2/m", "share_of_atoms": 0.056, "formation_energy_eV_per_atom": -0.028, "structure_is_from": "the Materials Project"}], "energy_above_that_mixture_meV_per_atom": 98}, "notes_on_the_results": {"notes": ["Through its 6 O, Na shares corners with 6 V and 6 I. Through its 6 O, V shares edges with 3 I, and corners with 6 Na. Through its 6 O, I shares edges with 3 V, and corners with 6 Na.", "In its magnetic order, a distortion strains the crystal by up to 0.3% and shifts atoms by up to 0.01 Å, which is averaged out in the structure that is given. Before that averaging, V has 6 O (4 at 1.92 and 2 at 1.94 Å).", "Without a U, the gap in r²SCAN of a compound with moments on an open d shell can be several times too narrow."]}, "run_times": {"relaxation_and_ground_state": ["The learned potential PET-OMat, first guess at the structure, which DFT may not use (9 atoms): 11 s on 4 vCPUs (AMD EPYC).", "r²SCAN single point, 10 runs: from 7 s (9 atoms, 5×5×5 k-mesh, light settings) to 38 s (9 atoms, 8×8×8 k-mesh, spin-polarised) on 4 vCPUs (Intel Xeon), summing to 2.7 min.", "r²SCAN single point, 6 runs (spin-polarised): from 8 s (18 atoms, 90 k-points, light settings) to 35 s (18 atoms, 256 k-points) on 16 vCPUs (Intel Xeon), summing to 2.2 min.", "r²SCAN relaxation, 3 runs: from 8 s (9 atoms, 375 k-points, 3 steps) to 67 s (18 atoms, 96 k-points, spin-polarised, 8 steps) on 16 vCPUs (Intel Xeon), summing to 87 s.", "r²SCAN relaxation (9 atoms, 6×6×6 k-mesh, 6 steps): 19 s on 4 vCPUs (Intel Xeon).", "r²SCAN single point with band energies, 3 runs (18 atoms, spin-polarised): from 8 s (72 k-points, bands at 13 k-points) to 47 s (256 k-points, bands at 41 k-points) on 16 vCPUs, summing to 80 s.", "r²SCAN+SOC single point with band energies (18 atoms, 72 k-points, bands at 13 k-points): 37 s on 16 vCPUs (Intel Xeon).", "Together these used 1.7 vCPU-hours."]}}